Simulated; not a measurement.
{"formula": "LiTlMnI4", "space_group": "I-4", "property": "magnetic ground state among collinear orders", "method": {"name": "r²SCAN+U+rVV10 (U = 1.7 eV on Mn)", "program": "dft", "known_error": "On oxides and halides with a U in our tests, it told rightly whether a magnet has a net moment or is an antiferromagnet in 158 of 184, missed measured ordered moments by 0.3 μB on average, and gave an order to 10 of 11 that really have none. Its competing phases and elements may have used any of our builds. Put on one zero, their energies agreed within 0.13 meV per atom in nine of ten, but about one magnetic run in fifty ended in another state."}, "notes": ["The moments are spins alone, and a site's is that within a sphere whose radius is about 0.4 of its atom's shortest bond.", "The values with spin–orbit coupling rest on a further run, with no atom moved and the spins started along c. All the others leave it out.", "In our tests on five chlorides and bromides, the gap in r²SCAN with a U was up to 1.5 eV too narrow.", "With spin–orbit coupling a gap in r²SCAN+U+rVV10 is usually too narrow, so it needn't be nearer the real one than the gap without."], "caution": "Some of these results are doubtful; see the notes after them.", "values": {"magnetic_order": "antiferromagnetic", "kind_of_order_is_decided_in_this_method": true, "net_moment_μB_per_formula_unit": 0.0, "site_moments_μB": {"Mn": [4.56, -4.56]}, "with_spin_orbit": {"sizes_of_spin_moments_μB": {"Mn": 4.56}}, "without_it_on_the_same_k_points": {"sizes_of_spin_moments_μB": {"Mn": 4.56}}, "list_of_orders": [{"order": "the ground state's order (spins opposed in all of the Mn–Mn pairs at 7.05 Å)", "energy_meV_per_magnetic_atom": -1.4}, {"order": "spins opposed in half of the Mn–Mn pairs at 7.05 Å", "energy_meV_per_magnetic_atom": -1.2}, {"order": "parallel spins", "energy_meV_per_magnetic_atom": 0}]}, "structure": {"cell": {"a": 7.739, "c": 8.877}, "sites": [["Li", "2a", 0, 0, 0], ["Tl", "2b", 0, 0, 0.5], ["Mn", "2c", 0, 0.5, 0.25], ["I", "8g", 0.2002, 0.2224, 0.1612]], "relaxed_in": "r²SCAN+U+rVV10 (U = 1.7 eV on Mn)", "starting_structure": "a calculated one from the Alexandria database"}, "ground_state": {"method": "r²SCAN+U+rVV10", "program": "dft", "energy_above_hull_meV_per_atom": 69}, "notes_on_the_results": {"notes": ["By their coarse meshes of k-points, the list's energies can be several meV off.", "The crystal's relaxation moved far from the starting structure.", "Spins are opposed in all of the Mn–Mn pairs at 7.05 Å and in none at 7.74 Å. The spins form alternating (001) layers, 4.4 Å apart. With its spins parallel, the net moment is 5.00 μB per formula unit, which counts the spin outside the spheres too. The spins lie 7.0 Å or more apart and hardly couple, so they would be paramagnetic at all but the lowest temperatures.", "This is the lowest state found from six collinear starts. The list's distances and energies, per Mn, are from rougher runs with fewer k-points, on the structure relaxed from parallel spins. With the full k-points, and relaxed only where that promised a gain, this state lies 1.4 meV per Mn below parallel spins. Relaxing this order promised next to no gain, so its structure is the one to which the parallel start relaxed."]}}